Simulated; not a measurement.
{"formula": "LaSc5Ru4", "space_group": "P4/mmm", "property": "Mössbauer parameters", "of": {"nucleus": "99Ru"}, "method": {"name": "r²SCAN", "program": "dft", "known_error": "In our tests its isomer shifts missed 11 measured ones by 0.06 mm/s on average, of a range of 1.9."}, "notes": ["The parameters are for atoms at rest. Velocities are for the γ ray of 89.4 keV. The coupling is eQVzz, for the excited level's tabulated quadrupole moment Q of +231 mb (Stone, IAEA, INDC(NDS)-0833, 2021). A site's number counts its element's sites in the structure's order.", "The isomer shift is against Ru metal, from the density at the nucleus by a straight line that is fitted to the measured shifts of 11 sites. Four of those are complex ions, which we calculated in salts of our own choice. We haven't compared this nucleus's calculated couplings with measured ones."], "structure": {"cell": {"a": 3.229, "c": 18.42}, "sites": [["La", "1a", 0, 0, 0], ["Sc", "1d", 0.5, 0.5, 0.5], ["Sc", "2h", 0.5, 0.5, 0.1611], ["Sc", "2h", 0.5, 0.5, 0.3292], ["Ru", "2g", 0, 0, 0.2383], ["Ru", "2g", 0, 0, 0.4133]], "relaxed_in": "r²SCAN", "starting_structure": "a calculated one from the Alexandria database"}, "values": {"sites": {"Ru1": {"isomer_shift_mm_per_s": -0.06, "quadrupole_coupling_mm_per_s": 0.3, "Vzz_1e21_V_per_m2": 3.93, "asymmetry": 0, "Vzz_axis": "along c"}, "Ru2": {"isomer_shift_mm_per_s": -0.13, "quadrupole_coupling_mm_per_s": 0.05, "Vzz_1e21_V_per_m2": 0.62, "asymmetry": 0, "Vzz_axis": "along c"}}, "mean_isomer_shift_mm_per_s": -0.1}, "ground_state": {"method": "r²SCAN", "program": "dft", "energy_above_hull_meV_per_atom": 45, "magnetic_order": "none"}, "notes_on_the_results": {"notes": ["By Löwdin's projections, Ru1's d orbitals hold 7.61 electrons, and dxy + dx²−y² − (dxz + dyz)/2 − dz² is −0.05, with z along the axis of Vzz; Ru2's d orbitals hold 7.64 electrons, and dxy + dx²−y² − (dxz + dyz)/2 − dz² is −0.02, with z along the axis of Vzz. These counts move charge from anions to cations, so they compare only between sites with like neighbours, and to about 0.03 electron. A positive imbalance makes Vzz more positive, but uneven p orbitals, which aren't counted, often outweigh it."]}, "run_times": {"this_property": ["r²SCAN single point with electric field gradients (10 atoms, 1,944 k-points): 18 s on 16 vCPUs (AMD EPYC).", "r²SCAN single point with electric field gradients (10 atoms, 968 k-points): 48 s on 4 vCPUs (AMD EPYC).", "r²SCAN single point (10 atoms, 484 k-points): 31 s on 4 vCPUs (AMD EPYC).", "Together these used 10 vCPU-minutes."]}}